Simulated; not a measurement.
{"formula": "Sr(H2PO4)2", "space_group": "P1", "property": "refractive index and optical absorption", "method": {"name": "r²SCAN+rVV10 by independent particles, moved to HSE06's gap, without excitons, local fields, phonons or spin–orbit coupling", "program": "dft", "known_error": "In our tests on 54 crystals with direct gaps over 1.2 eV, it missed the refractive index measured below the gap by 3% on average, while Abbe numbers were about a quarter too high, and absorption near the edge was often only half the measured."}, "notes": ["The onsets share the error of HSE06's gap. In our tests on 19 crystals other than halides to which it gave over 6 eV, HSE06 missed the measured gap, mostly an edge of absorption, by 0.65 eV on average, and was usually too narrow.", "The remaining notes are on the crystal's structure and ground state.", "The gap in r²SCAN+rVV10 is typically 20 to 30% too narrow, by our tests."], "values": {"refractive_index_at_long_wavelengths": 1.57, "electronic_permittivity": 2.47, "refractive_index_at_589_nm": 1.58, "refractive_index_at_589_nm_by_polarisation": {"at 39° from b": 1.55, "at 14° from a": 1.59, "at 51° from b": 1.6}, "birefringence_at_long_wavelengths": 0.051, "birefringence_at_589_nm": 0.052, "abbe_number": 89, "onset_of_direct_absorption_at_1_per_μm_eV": 8.31, "onset_above_band_gap_eV": 0.71, "onset_of_direct_absorption_at_10_per_μm_eV": 9.39, "direct_absorption_at_589_nm_per_μm": 0, "efficiency_of_an_ideal_solar_cell_0.5_μm_thick_by_direct_absorption_percent": 0.0}, "structure": {"cell": {"a": 5.755, "b": 7.629, "c": 8.209, "alpha": 108.67, "beta": 109.47, "gamma": 94.44}, "sites": [["Sr", "1a", 0, 0, 0], ["Sr", "1a", 0.3603, 0.6051, 0.8311], ["H", "1a", 0.04, 0.1701, 0.6454], ["H", "1a", 0.2023, 0.8244, 0.4341], ["H", "1a", 0.3289, 0.435, 0.1909], ["H", "1a", 0.4263, 0.2847, 0.4232], ["H", "1a", 0.6069, 0.9786, 0.486], ["H", "1a", 0.6953, 0.3234, 0.925], ["H", "1a", 0.7711, 0.6207, 0.347], ["H", "1a", 0.9369, 0.3185, 0.4085], ["P", "1a", 0.017, 0.5701, 0.1187], ["P", "1a", 0.3569, 0.0396, 0.725], ["P", "1a", 0.6744, 0.0472, 0.2666], ["P", "1a", 0.69, 0.5555, 0.5648], ["O", "1a", 0.0242, 0.6556, 0.3149], ["O", "1a", 0.1346, 0.7049, 0.0552], ["O", "1a", 0.1533, 0.393, 0.1008], ["O", "1a", 0.2159, 0.2137, 0.7345], ["O", "1a", 0.2291, 0.9011, 0.7792], ["O", "1a", 0.3383, 0.9499, 0.52], ["O", "1a", 0.4384, 0.1268, 0.2399], ["O", "1a", 0.4531, 0.4058, 0.5291], ["O", "1a", 0.6172, 0.5886, 0.374], ["O", "1a", 0.6303, 0.1306, 0.8471], ["O", "1a", 0.6708, 0.878, 0.109], ["O", "1a", 0.6924, 0.7249, 0.7219], ["O", "1a", 0.7393, 0.4735, 0.9827], ["O", "1a", 0.7554, 0.0145, 0.4585], ["O", "1a", 0.909, 0.1981, 0.3014], ["O", "1a", 0.9248, 0.4738, 0.5943]], "relaxed_in": "r²SCAN+rVV10", "starting_structure": "a guess, made by putting other elements into another crystal's structure, and relaxing or resizing it with learned potentials"}, "ground_state": {"method": "r²SCAN+rVV10", "program": "dft", "energy_above_hull_meV_per_atom": 0, "magnetic_order": "none"}, "notes_on_the_results": {"notes": ["Every transition is moved up by 1.28 eV, which makes the least direct gap 7.68 eV, as in HSE06. The band gap in HSE06 is 7.61 eV, and without phonons nothing is absorbed between the two.", "The transition across r²SCAN+rVV10's least direct gap, at Γ, is weak: its Kane energy 2|p|²/m is 0.03 eV, as a mean over polarisations. The first transition at that point whose mean Kane energy is 1 eV or more lies 1.06 eV higher.", "Direct absorption that is under 1 per μm, but can still matter in a thick piece, begins at the least direct gap of 7.68 eV.", "Some polarisation reaches 1 per μm at 8.00 eV, and at 8.55 eV all of them do, a spread of 0.55 eV. The first polarisation lies at 42° from a and the last at 7° from c, 88° apart.", "Up to 15 eV, the mean ε₂, smoothed by 0.1 eV, has a peak of 3.3 at 11.8 eV."]}, "run_times": {"this_property": ["HSE06 single point with band energies (30 atoms, 16 k-points, bands at 4 k-points): 36 s on 16 vCPUs (Intel Xeon).", "r²SCAN+rVV10 single point with independent-particle optics (30 atoms, 60 k-points, 162 bands, k·p interpolation between the k-points): 59 s on 16 vCPUs (Intel Xeon).", "r²SCAN+rVV10 single point with independent-particle optics (30 atoms, 60 k-points, 1 k-point for the optics, 64 empty bands): 46 s on 16 vCPUs (Intel Xeon).", "Together these used 38 vCPU-minutes."]}}